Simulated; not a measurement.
{"formula": "GaAl3O6", "space_group": "P-1", "property": "relaxed structure and formation energy", "method": {"name": "r²SCAN", "program": "dft", "known_error": "On oxides and halides in our tests, it missed measured formation enthalpies by 0.07 eV per atom and volumes by 1% on average. Its competing phases and elements may have used one too. Put on one zero, their energies agreed within 0.13 meV per atom in nine of ten, but about one magnetic run in fifty ended in another state."}, "notes": ["A learned potential took the relaxation's first steps, and DFT finished it. No distortion of lower symmetry was looked for, except any that an order of spins or orbitals brings, so the crystal may be unstable against one.", "The hull is built from a list of measured and predicted phases of these elements, in the same method. Most of those were relaxed by a learned potential and then loosely by DFT, which in a few left the potential's cell as it was.", "A label such as Al1 counts that element's sites, in the structure's order.", "The formation energy is relative to α-Ga, fcc Al and O₂ molecules.", "Our list of phases has no other structure of this formula, so none was compared.", "The gap in r²SCAN is typically 20 to 30% too narrow, by our tests."], "structure": {"cell": {"a": 5.67, "b": 5.864, "c": 6.13, "alpha": 76.17, "beta": 76.28, "gamma": 89.99}, "sites": [["Ga", "2i", 0.2041, 0.2051, 0.181], ["Al", "2i", 0.2035, 0.7043, 0.1822], ["Al", "2i", 0.3173, 0.0799, 0.6822], ["Al", "2i", 0.3179, 0.579, 0.6813], ["O", "2i", 0.1093, 0.3299, 0.6803], ["O", "2i", 0.1165, 0.8329, 0.6678], ["O", "2i", 0.2577, 0.5078, 0.003], ["O", "2i", 0.2586, 0.9907, 0.0034], ["O", "2i", 0.433, 0.6613, 0.3453], ["O", "2i", 0.4389, 0.1643, 0.3518]], "relaxed_in": "r²SCAN", "before_relaxation": {"source": "an ordered model of a disordered alloy, made by putting other elements into a structure from the Materials Project or the Crystallography Open Database and relaxing it with the learned potential PET-OMat", "space_group": "P-1", "cell": {"a": 5.716, "b": 5.934, "c": 6.203, "alpha": 76.18, "beta": 76.35, "gamma": 90}, "sites": [["Ga", "2i", 0.2043, 0.2056, 0.1793], ["Al", "2i", 0.2038, 0.7045, 0.1809], ["Al", "2i", 0.3169, 0.0797, 0.6824], ["Al", "2i", 0.3181, 0.5788, 0.6812], ["O", "2i", 0.1094, 0.3293, 0.6821], ["O", "2i", 0.117, 0.8325, 0.6685], ["O", "2i", 0.2585, 0.5087, 0.0021], ["O", "2i", 0.2597, 0.9901, 0.0027], ["O", "2i", 0.4317, 0.661, 0.3459], ["O", "2i", 0.4384, 0.1643, 0.353]]}}, "values": {"formation_energy_eV_per_atom": -2.991, "energy_above_hull_meV_per_atom": 12, "cohesive_energy_eV_per_atom": 6.06, "band_gap_eV": 4.65, "gap_is_direct": false, "least_direct_gap_eV": 4.83, "density_g_per_cm3": 4.27, "volume_Å3_per_atom": 9.6, "magnetic_order": "none", "dimensions_of_bonding": 3, "is_polar": false, "nearest_neighbours_Å": {"Al–O": 1.75, "Ga–O": 1.82}, "neighbours": {"Ga": "4 O (1 at 1.82, 2 at 1.83 and 1 at 1.86 Å) [GaO₄ tetrahedron, angles 106 to 119°]", "Al1": "4 O (2 at 1.75, 1 at 1.76 and 1 at 1.80 Å) [AlO₄ tetrahedron, angles 106 to 122°]", "Al2 and Al3": "6 O at 1.86 to 2.03 Å [AlO₆ octahedron, angles 80 to 103°]", "O1": "3 Al (1 at 1.76 and 2 at 1.88 Å)", "O2, O3 and O4": "1 Ga at 1.82 to 1.83 Å and 2 Al at 1.75 to 1.87 Å", "O5": "4 Al at 1.80 to 2.03 Å", "O6": "1 Ga at 1.86 Å and 3 Al (1 at 1.92, 1 at 1.98 and 1 at 2.00 Å)"}, "shortest_distances_of_other_pairs_Å": {"Al–Al": 2.93, "Ga–Al": 2.93}, "lowest_mixture_of_other_formulas": [{"formula": "Al2O3", "space_group": "R-3c", "share_of_atoms": 0.75, "formation_energy_eV_per_atom": -3.308, "structure_is_from": "the Materials Project"}, {"formula": "Ga2O3", "space_group": "C2/m", "share_of_atoms": 0.25, "formation_energy_eV_per_atom": -2.087, "structure_is_from": "the Materials Project"}], "energy_above_that_mixture_meV_per_atom": 12}, "measured": ["Measured on Al3GaO6 (alloy, R-3c): band gap 7.88 eV (film, XPS energy-loss onset)."], "notes_on_the_results": {"notes": ["Through its 4 O, Ga shares corners with 9 Al. Through its 4 O, Al1 shares corners with 2 Ga and 7 Al (Al–O–Al 117 to 128°). Through its 6 O, Al2 shares edges with 4 Al, and corners with 4 Ga and 3 Al (Al–O–Al 122 to 127°). Through its 6 O, Al3 shares edges with 4 Al, and corners with 3 Ga and 4 Al (Al–O–Al 117 to 128°).", "No moments survive from a start with parallel spins.", "The band gap is indirect, from the zone-boundary point k = (0.5, 0, 0.5) to Γ. The least direct gap lies at Γ. Here k is in the reciprocal axes of the conventional cell."]}, "run_times": {"relaxation_and_ground_state": ["The learned potential PET-MAD, first guess at the structure, which DFT may not use (20 atoms): 11 s on 4 vCPUs (Intel Xeon).", "r²SCAN single point, 2 runs (20 atoms): 18 s (48 k-points, spin-polarised) and 42 s (200 k-points) on 4 vCPUs (Intel Xeon).", "r²SCAN relaxation (20 atoms, 48 k-points, 4 steps): 11 s on 4 vCPUs (Intel Xeon 6975P-C).", "r²SCAN single point with band energies, 2 runs (20 atoms, 48 k-points): 9 s (bands at 14 k-points) and 40 s (bands at 189 k-points) on 4 vCPUs (Intel Xeon Platinum 8488C).", "Together these used 8.7 vCPU-minutes."]}}